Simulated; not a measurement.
{"kind": "the pinning of a ferroelectric domain wall by a point defect", "material": "AlN", "phase": "wurtzite (P6₃mc), whose non-polar parent has flat hexagonal layers. That phase is assumed, and needn't be the stable one, nor switch in practice", "condition": "on its own relaxed lattice", "wall": "180° wall on (21-30), an IDB* with a kink every 2½ cells, whose step moves those kinks", "defect": "Ge in place of Al, with a charge of +1", "site": "at (0.333, 0.667, 0) of the non-polar parent's cell", "method": "Plane-wave PAW DFT at 0 K, with no applied field and no zero-point energy, in our DFT code, whose builds are named with the runs below. The main method is r²SCAN+rVV10, on whose forces the structures were relaxed. The periodic cell has 216 sites and two walls, and is 27 Å long. Its vectors are held at the clean cell's, midway through a step. The defect repeats every 8.2 Å along the wall, one to 82 Å², and every energy is for that area. A uniform background balances its charge, with no correction. Its images make a charged sheet, whose field can attract a wall that is more polarisable than a domain. One wall was put at 8 places, 1.0 Å apart. At each, the defect began on its own site, wherever the switching had carried that, and its diffusion wasn't searched. Deep in a domain the defect lies 8.5 Å or more from either wall. Each time DFT relaxed it, the learned potential PET-MAD then relaxed 11 shaken copies, and DFT tried the lowest other forms that it found, and those from the wall's other places, if any. A wall's stated distance leaves out any slide or lean of under a fifth of a step. At its lowest place, the host's moves and any empty site count from a clean cell whose wall lies only about there, which can shift them by 0.1 Å or more. A climbing elastic band joins each place to the next. It began on the clean wall's path, and on another too where PET-MAD found a lower one from other orders of the moving rows. The values in r²SCAN, PBEsol, LDA and HSE06 are single points on the main method's structures, stretched to each one's own lattice, which tend to agree better than separate relaxations would. VASP 6.6.1 repeated the main method's points, with its own PAW potentials at 600 eV, and a roughly converged run put another spin state of one structure 5.0 eV higher. Our DFT code's energies are on a shifted 2×2×1 k-mesh, at a cutoff of 540 eV (510 in HSE06). Its search for lower electronic states was on for each of those points, which were closed shells, without spin.", "numerical_checks": "For 55 cases in AlN, GaN and ZnO, a cell of 1.5 or 2 times the area, with longer columns, changed 54 bindings by 0.012 eV on average (7% of their mean size, and 0.15 eV at most, though some under 0.04 eV rose by half or more), and one by 0.22 eV, or 46% (GaN's N vacancy with a charge of +3, which took another form in the wider cell). But the barrier through the defect, less the clean wall's, fell in 46 of the 47 that have one, on average by about 100% of its mean size, and in nine enough to change its sign. For three defects in PbTiO₃, at 2.25 times the area, those two changes were 27% and 87%. For six at HfO₂'s Pbca wall, at twice the area, they were 7% and 104%, and for a charged vacancy the second changed sign. At another of HfO₂'s (010) walls three bindings fell by 8 to 38%, most for a charged vacancy that had held the wall partway through a step. So barriers, and such bindings, hold only for the cell that is named. Other walls of fluorites, and the niobates, hadn't been compared so. In 16 cases VASP's bindings on the same structures differed by 4% on average. Three times as many shaken copies changed none of 15 defects in AlN, HfO₂ and PbTiO₃ by over 1 meV, but shakes can miss a lower form altogether. Only fluorites can have had such starts, and the method says if they did. ", "series": ["The 180° wall on (21-30), an IDB* with a kink every 2½ cells, whose step moves those kinks, in AlN, on its own relaxed lattice, with a defect at (0.333, 0.667, 0) of the non-polar parent's cell, in a supercell of 216 sites, changing the defect", "The 180° wall on (21-30), an IDB* with a kink every 2½ cells, whose step moves those kinks, in AlN, with Ge in place of Al, with a charge of +1, at (0.333, 0.667, 0) of the non-polar parent's cell, changing the cell's width"], "lab_check": "No measured barrier or binding energy was found, nor any directly measured wall energy, so those are unchecked. The main method met five of six marks on walls' structure and gap, which were set beforehand. At GaN's (10-10) wall one domain's Ga layers lie 7.5 pm along c from the other's N layers, against a measured 8 ± 1 (7% less), and the wall expands by 4.7 pm, against 0 ± 4, which is the miss (1.7% of the planes' spacing; Labat et al., doi:10.1021/acsnano.5b03857). That plane is lower than (11-20), as is seen. The gap there is unchanged within 0.4%, where luminescence suggests a fall of 0.55% (arXiv:1607.04036). That met its mark only barely, so small changes of a gap shouldn't be trusted. In GaN with 31% Sc, the steps between facing columns are 2% larger for the metals, and 15% smaller for N, than those imaged in a film that its authors modelled at that share (arXiv:2312.08645).", "frame": "The wall lies in the xy plane, with the domain A above it and B below, and a step moves it upwards, so that B grows. From the non-polar parent, A's cations are shifted against its anions towards +x, and B's towards −x, and at a 90° wall both towards +z as well. A row is a line of atoms along x.", "meanings": "The binding energy is how far the lowest of the wall's places lies below the defect deep in the domain that it prefers. It's about zero or negative for a defect that repels the wall. The highest climb is the largest rise from any place to a later one as the wall passes, where steps beyond those calculated are taken to have the clean barrier.", "binding_energy_eV": {"r²SCAN+rVV10": 0.005, "r²SCAN": 0.005, "PBEsol": 0.009, "LDA": 0.009, "HSE06": 0.012, "r²SCAN+rVV10 in VASP": -0.001}, "energy_deep_in_B_less_that_deep_in_A_eV": {"r²SCAN+rVV10": 0.0, "r²SCAN": 0.0, "PBEsol": 0.0, "LDA": 0.0, "HSE06": 0.0, "r²SCAN+rVV10 in VASP": 0.003}, "clean_wall's_barrier_eV": {"r²SCAN+rVV10": 1.025, "r²SCAN": 1.027, "PBEsol": 0.94, "LDA": 0.976, "HSE06": 1.011, "r²SCAN+rVV10 in VASP": 1.038}, "barrier_of_the_step_through_the_defect_upwards_and_downwards_eV": {"r²SCAN+rVV10": [1.242, 1.24], "r²SCAN": [1.248, 1.246], "PBEsol": [1.141, 1.14], "LDA": [1.179, 1.178], "HSE06": [1.255, 1.253], "r²SCAN+rVV10 in VASP": [1.242, 1.238]}, "highest_climb_to_pass_the_defect_upwards_and_downwards_eV": {"r²SCAN+rVV10": [1.326, 1.331], "r²SCAN": [1.33, 1.335], "PBEsol": [1.213, 1.223], "LDA": [1.26, 1.269], "HSE06": [1.331, 1.344], "r²SCAN+rVV10 in VASP": [1.328, 1.327]}, "agreement": "Every method puts the defect's binding energy to the wall within 0.02 of zero. The methods agree on the sign of the barrier of the step through the defect, as the mean of its two directions, less the clean wall's, and span 17% of the largest value. The methods agree on the sign of the highest climb to pass the defect, in the harder direction, less the clean wall's barrier, and span 15% of the largest value.", "as_the_wall_passes": {"states": ["defect deep in A", "wall 3.4 Å below the defect", "top of band 1", "wall 2.4 Å below the defect", "top of band 2", "wall 1.4 Å below the defect", "top of band 3", "wall 0.3 Å below the defect", "top of band 4", "wall 0.7 Å above the defect", "top of band 5", "wall 1.7 Å above the defect", "top of band 6", "wall 2.7 Å above the defect", "top of band 7", "wall 3.7 Å above the defect", "defect deep in B"], "energies_eV": {"r²SCAN+rVV10": [0.0, 0.026, 1.085, 0.022, 1.052, 0.106, 1.148, 0.083, 1.326, 0.085, 1.024, -0.005, 1.032, 0.001, 1.037, 0.007, 0.0], "r²SCAN": [0.0, 0.026, 1.088, 0.022, 1.054, 0.104, 1.149, 0.082, 1.33, 0.084, 1.027, -0.005, 1.034, 0.001, 1.04, 0.007, 0.0], "PBEsol": [0.0, 0.024, 0.994, 0.017, 0.961, 0.096, 1.05, 0.072, 1.213, 0.074, 0.933, -0.009, 0.942, -0.001, 0.949, 0.007, 0.0], "LDA": [0.0, 0.025, 1.031, 0.018, 0.997, 0.104, 1.095, 0.08, 1.26, 0.082, 0.969, -0.009, 0.979, -0.001, 0.986, 0.007, 0.0], "HSE06": [0.0, 0.025, 1.068, 0.017, 1.033, 0.102, 1.129, 0.077, 1.331, 0.079, 1.002, -0.012, 1.013, -0.003, 1.021, 0.007, 0.0], "r²SCAN+rVV10 in VASP": [0.0, 0.026, 1.096, 0.024, 1.066, 0.107, 1.16, 0.086, 1.328, 0.09, 1.04, 0.001, 1.046, 0.006, 1.049, 0.008, 0.003]}}, "in_r²SCAN+rVV10": {"clean_wall_energy_mJ_per_m2": 292, "single_domain": {"lattice_Å": {"a": 3.104, "c": 4.973}, "change_of_polarisation_as_the_wall_passes_by_Berry_phases_µC_per_cm2": 269.7}, "deep_in_A": {"Ge in place of Al": {"distances_to_the_nearest_counter_ions_Å": [1.87, 1.87, 1.87, 1.88, 3.08], "Bader_charge": 2.08}, "furthest_move_of_a_host_atom": "Al, by 0.04 Å"}, "deep_in_B": {"Ge in place of Al": {"distances_to_the_nearest_counter_ions_Å": [1.87, 1.87, 1.87, 1.88, 3.08], "Bader_charge": 2.08}, "furthest_move_of_a_host_atom": "Al, by 0.04 Å"}, "at_the_lowest_of_the_wall's_places": {"Ge in place of Al": {"distances_to_the_nearest_counter_ions_Å": [1.85, 1.85, 1.87, 1.87, 3.09], "Bader_charge": 2.11}, "furthest_move_of_a_host_atom": "Al, by 0.04 Å"}}, "from_the_last_filled_level_to_the_first_empty_one_on_the_k-mesh_deep_in_A_deep_in_B_and_at_the_lowest_place_eV": {"about": "The charged sheet bends the bands across this cell, which can narrow these by 1 eV or more, and in a squat cell its images can widen them. So they're neither the crystal's gap nor a lone defect's level.", "r²SCAN+rVV10": [4.89, 4.89, 4.85], "HSE06": [5.73, 5.73, 5.68], "with_the_walls_and_no_defect": {"r²SCAN+rVV10": 5.59, "HSE06": 6.35}}, "structure_in_r²SCAN+rVV10": {"about": "The atoms within 3.9 Å of the defect at the lowest of the wall's places, in Å from it.", "atoms": ["Ge 0.000 0.000 0.000", "N 0.591 1.727 0.304", "N 0.594 -1.165 1.312", "N -1.871 -0.005 -0.004", "N 0.596 -0.588 -1.675", "Al -2.483 1.769 0.304", "Al -2.483 -1.210 1.347", "N 3.090 -0.006 -0.003", "Al 0.017 -2.930 0.985", "Al -2.494 -0.605 -1.731", "Al 2.548 1.748 0.308", "Al 2.527 -0.595 -1.704", "Al 2.543 -1.189 1.336", "Al 0.002 2.936 -1.041", "Al 0.003 0.598 -3.076", "Al 0.002 -2.376 -2.046", "Al 0.702 2.359 2.115", "Al 0.698 -0.569 3.140", "N 0.106 1.171 3.413", "N -1.888 -2.921 0.987", "N -1.881 2.929 -1.022", "N -1.886 0.581 -3.045", "N 0.600 2.342 -2.712", "N -1.886 -2.353 -2.032", "N 0.606 -3.534 -0.680"]}, "run_times": ["r²SCAN+rVV10 relaxation of the unit cell in our DFT code, with starts or steps proposed by the learned potential PET-MAD, and its Berry phases (4 atoms): 26 s on 8 vCPUs (AMD EPYC).", "r²SCAN+rVV10 relaxations and elastic bands of a clean wall in our DFT code, with starts or steps proposed by the learned potential PET-MAD (108 atoms): 710 s on 8 vCPUs (AMD EPYC).", "r²SCAN+rVV10 single points in our DFT code, with a search for lower electronic states, 2 runs (108 to 216 atoms): 142 to 404 s each on 8 vCPUs (AMD EPYC).", "r²SCAN+rVV10 relaxations and elastic bands of the clean wall in the defect's cell, in our DFT code, with starts or steps proposed by the learned potential PET-MAD (216 atoms): 2,170 s on 16 vCPUs (AMD EPYC).", "r²SCAN+rVV10 relaxations of the defect with the wall at one place, in our DFT code, with starts or steps proposed by the learned potential PET-MAD, 10 runs (216 atoms): 103 to 221 s each on 16 vCPUs (AMD EPYC).", "r²SCAN+rVV10 relaxations in our DFT code, where the defect's forms at the wall's places differed, from each other's: 7 s on 16 vCPUs (AMD EPYC).", "r²SCAN+rVV10 elastic bands of one step of the wall, in our DFT code, with starts or steps proposed by the learned potential PET-MAD, 7 runs (216 atoms): 602 to 1,243 s each on 16 vCPUs (AMD EPYC).", "r²SCAN relaxation of the unit cell in our DFT code, with starts or steps proposed by the learned potential PET-MAD, and its Berry phases (4 atoms): 22 s on 8 vCPUs (AMD EPYC).", "r²SCAN single points in our DFT code, with a search for lower electronic states (216 atoms): 356 s on 8 vCPUs (AMD EPYC).", "PBEsol relaxation of the unit cell in our DFT code, with starts or steps proposed by the learned potential PET-MAD, and its Berry phases (4 atoms): 20 s on 8 vCPUs (AMD EPYC).", "PBEsol single points in our DFT code, with a search for lower electronic states (216 atoms): 223 s on 8 vCPUs (AMD EPYC).", "LDA relaxation of the unit cell in our DFT code, with starts or steps proposed by the learned potential PET-MAD, and its Berry phases (4 atoms): 17 s on 8 vCPUs (AMD EPYC).", "LDA single points in our DFT code, with a search for lower electronic states (216 atoms): 212 s on 8 vCPUs (AMD EPYC).", "HSE06 relaxation of the unit cell in our DFT code, with starts or steps proposed by the learned potential PET-MAD (4 atoms): 19 s on 8 vCPUs (AMD EPYC).", "HSE06 single points in our DFT code, with a search for lower electronic states, 2 runs (216 atoms): 95 to 197 s each on one H200.", "r²SCAN+rVV10 single points in our DFT code, with a search for lower electronic states (216 atoms): 671 s on 16 vCPUs (AMD EPYC).", "r²SCAN single points in our DFT code, with a search for lower electronic states (216 atoms): 549 s on 16 vCPUs (Intel Xeon).", "PBEsol single points in our DFT code, with a search for lower electronic states (216 atoms): 425 s on 16 vCPUs (AMD EPYC).", "LDA single points in our DFT code, with a search for lower electronic states (216 atoms): 302 s on 16 vCPUs (AMD EPYC)."]}